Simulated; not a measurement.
{"formula": "La2Ni2Ga3", "space_group": "C2/m", "property": "electric field gradients and quadrupole couplings", "method": {"name": "r²SCAN", "program": "our DFT code", "known_error": "In our tests on 74 crystals, 83 quadrupole couplings of various elements lay typically 10% from the measured ones, and within 25% four times in five, though small ones can be far off."}, "notes": ["The gradients are for atoms at rest. Vzz is the tensor's principal value of largest size. A coupling is the size of eQVzz/h, for the isotope's tabulated quadrupole moment Q (Stone, IAEA, INDC(NDS)-0833, 2021). A site's number counts its element's sites in the structure's order.", "The gradient at Ni is less sure than the known error says. In our repeats of gradients over 0.3 × 10²¹ V/m² that passed our other checks, our DFT code's and VASP's sizes differed by over a quarter at 17 of 48 sites of Ni and 12 of 44 of Ir, against 4% of all others."], "caution": "Some of these results are doubtful; see the notes after them.", "structure": {"cell": {"a": 10.868, "b": 4.066, "c": 7.102, "beta": 120.6}, "sites": [["La", "4i", 0.365, 0, 0.2289], ["Ni", "4i", 0.3685, 0, 0.797], ["Ga", "2a", 0, 0, 0], ["Ga", "4i", 0.1517, 0, 0.4366]], "relaxed_in": "r²SCAN", "starting_structure": "a calculated one from the Alexandria database"}, "values": {"sites": {"La": {"Vzz_1e21_V_per_m2": 19.6, "asymmetry": 0.95, "isotope": "139La", "quadrupole_coupling_size_MHz": 97.8, "highest_NQR_line_MHz": 18.9}, "Ni": {"Vzz_1e21_V_per_m2": 2.66, "asymmetry": 0.19, "isotope": "61Ni", "quadrupole_coupling_size_MHz": 10.4, "highest_NQR_line_MHz": 5.23}, "Ga1": {"Vzz_1e21_V_per_m2": -7.37, "asymmetry": 0.86, "Vzz_axis": "along b", "isotope": "69Ga", "quadrupole_coupling_size_MHz": 30.5, "highest_NQR_line_MHz": 17.0}, "Ga2": {"Vzz_1e21_V_per_m2": 4.94, "asymmetry": 0.57, "Vzz_axis": "at 69° to its shortest bond (to Ni)", "isotope": "69Ga", "quadrupole_coupling_size_MHz": 20.4, "highest_NQR_line_MHz": 10.8}}}, "ground_state": {"method": "r²SCAN", "program": "our DFT code", "energy_above_hull_meV_per_atom": 78, "magnetic_order": "none"}, "notes_on_the_results": {"notes": ["By Löwdin's projections, Ga1's p orbital along the axis of Vzz holds 0.95 electrons, and the two across it 0.78 each on average; Ga2's p orbital along the axis of Vzz holds 0.71 electrons, and the two across it 0.79 each on average. These counts move charge from anions to cations, so they compare only between sites with like neighbours, and to about 0.03 electron. In our tests an imbalance of under 0.2 electron followed the gradient poorly.", "At La and Ni, a coarser mesh of k-points may change the gradient by up to a quarter, or by 0.04 × 10²¹ V/m² where it is small.", "Where the asymmetry is near 1, Vzz's sign and axis say little."]}, "run_times": {"this_property": ["Our DFT code, r²SCAN single point with electric field gradients, 2 runs (7 atoms): 18 s (1,536 k-points) and 62 s (3,267 k-points) on 16 vCPUs.", "Our DFT code, r²SCAN single point (7 atoms, 672 k-points): 14 s on 16 vCPUs (AMD EPYC).", "Together these used 25 vCPU-minutes."]}}